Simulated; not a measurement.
{"formula": "BaGd2PtO5", "space_group": "P4/mbm", "property": "infrared spectrum", "method": {"name": "r²SCAN, from the harmonic vibrations at Γ and the Born charges, with those charges from Berry phases, and with the electronic permittivity in HSE06", "program": "dft", "known_error": "In our tests of r²SCAN on 200 measured infrared and Raman lines of 41 crystals, half of the frequencies were within 1.6% and nine in ten within 7%, soft ones worst, but no intensity was compared with a measurement; none of those tests was on a magnet."}, "notes": ["In our tests HSE06's electronic permittivity was 5% below the measured one in MnO, and 7 to 25% below PBEsol+U's in four oxides.", "By symmetry, the optical modes are 3A1g + 2B1g + 3B2g + 4Eg, seen in Raman spectra alone; 5A2u + 10Eu, seen in infrared spectra alone; and 3A1u + 2A2g + 4B1u + B2u, seen in neither.", "Only a few kinds of bond are examined in naming a mode's motion, so it may also stretch others.", "The lines are at their harmonic, transverse frequencies. Stability away from Γ wasn't calculated. Intensities are areas, averaged over directions and for a mole of the formula as it's written. A relative one has the largest as 100, and is null where symmetry forbids the line. Brackets give the direction of the field that is absorbed. Only the main shares of the kinetic energy are given.", "The values leave out spin–orbit coupling.", "The remaining notes are on the crystal's structure and ground state.", "The gap in r²SCAN is typically 20 to 30% too narrow, by our tests.", "With spin–orbit coupling a gap in r²SCAN is usually too narrow, so it needn't be nearer the real one than the gap without.", "r²SCAN can choose the wrong magnetic order, or give one to a crystal that really has none."], "caution": "Some of these results are doubtful; see the notes after them.", "structure": {"cell": {"a": 6.627, "c": 5.905}, "sites": [["Ba", "2a", 0, 0, 0], ["Gd", "4h", 0.1743, 0.6743, 0.5], ["Pt", "2d", 0, 0.5, 0], ["O", "2b", 0, 0, 0.5], ["O", "8k", 0.3598, 0.8598, 0.2574]], "relaxed_in": "r²SCAN", "starting_structure": "a measured one from the Crystallography Open Database"}, "values": {"infrared_active_lines": 15, "strongest_line_cm-1": 590, "its_intensity_km_per_mol": 1546, "total_intensity_km_per_mol": 7162, "highest_polar_longitudinal_frequency_cm-1": 712, "lines": [{"frequency_cm-1": 69, "symmetry": "B1g", "relative_intensity": null, "raman_active": true, "kinetic_energy": "Gd 100%"}, {"frequency_cm-1": 83, "symmetry": "A2u (∥ c)", "relative_intensity": 13, "raman_active": false, "kinetic_energy": "Ba 74%, Pt 18%"}, {"frequency_cm-1": 83, "symmetry": "A1u", "relative_intensity": null, "raman_active": false, "kinetic_energy": "Ba 99%"}, {"frequency_cm-1": 86, "symmetry": "Eu (⊥ c)", "relative_intensity": 5, "raman_active": false, "kinetic_energy": "Ba 58%, Pt 33%"}, {"frequency_cm-1": 96, "symmetry": "Eu (⊥ c)", "relative_intensity": 0, "raman_active": false, "kinetic_energy": "Ba 68%, Gd 31%"}, {"frequency_cm-1": 104, "symmetry": "B1u", "relative_intensity": null, "raman_active": false, "kinetic_energy": "Gd 93%"}, {"frequency_cm-1": 111, "symmetry": "Eu (⊥ c)", "relative_intensity": 28, "raman_active": false, "kinetic_energy": "Pt 44%, Ba 43%"}, {"frequency_cm-1": 111, "symmetry": "Eg", "relative_intensity": null, "raman_active": true, "kinetic_energy": "Gd 86%"}, {"frequency_cm-1": 130, "symmetry": "Eu (⊥ c)", "relative_intensity": 17, "raman_active": false, "kinetic_energy": "Gd 47%, Pt 43%"}, {"frequency_cm-1": 136, "symmetry": "B1u", "relative_intensity": null, "raman_active": false, "kinetic_energy": "Pt 79%", "motion": "shifts PtO₄ groups"}, {"frequency_cm-1": 141, "symmetry": "A1u", "relative_intensity": null, "raman_active": false, "kinetic_energy": "O 100%"}, {"frequency_cm-1": 148, "symmetry": "A1g", "relative_intensity": null, "raman_active": true, "kinetic_energy": "Gd 100%"}, {"frequency_cm-1": 155, "symmetry": "A2g", "relative_intensity": null, "raman_active": false, "kinetic_energy": "Gd 84%, O 16%"}, {"frequency_cm-1": 165, "symmetry": "Eg", "relative_intensity": null, "raman_active": true, "kinetic_energy": "O 86%", "motion": "turns PtO₄ groups"}, {"frequency_cm-1": 167, "symmetry": "Eu (⊥ c)", "relative_intensity": 3, "raman_active": false, "kinetic_energy": "Gd 57%, Pt 25%"}, {"frequency_cm-1": 179, "symmetry": "A2u (∥ c)", "relative_intensity": 6, "raman_active": false, "kinetic_energy": "Gd 43%, Pt 35%, O 16%"}, {"frequency_cm-1": 215, "symmetry": "Eu (⊥ c)", "relative_intensity": 96, "raman_active": false, "kinetic_energy": "O 82%", "motion": "bends PtO₄ groups"}, {"frequency_cm-1": 223, "symmetry": "B2g", "relative_intensity": null, "raman_active": true, "kinetic_energy": "Gd 98%"}, {"frequency_cm-1": 224, "symmetry": "B1g", "relative_intensity": null, "raman_active": true, "kinetic_energy": "O 100%", "motion": "turns PtO₄ groups"}, {"frequency_cm-1": 243, "symmetry": "Eg", "relative_intensity": null, "raman_active": true, "kinetic_energy": "O 100%", "motion": "turns PtO₄ groups"}, {"frequency_cm-1": 255, "symmetry": "B2u", "relative_intensity": null, "raman_active": false, "kinetic_energy": "O 100%", "motion": "bends PtO₄ groups"}, {"frequency_cm-1": 273, "symmetry": "A2u (∥ c)", "relative_intensity": 30, "raman_active": false, "kinetic_energy": "O 85%"}, {"frequency_cm-1": 287, "symmetry": "A2g", "relative_intensity": null, "raman_active": false, "kinetic_energy": "O 84%, Gd 16%", "motion": "turns PtO₄ groups"}, {"frequency_cm-1": 309, "symmetry": "Eu (⊥ c)", "relative_intensity": 21, "raman_active": false, "kinetic_energy": "O 91%", "motion": "bends PtO₄ groups"}, {"frequency_cm-1": 325, "symmetry": "Eu (⊥ c)", "relative_intensity": 39, "raman_active": false, "kinetic_energy": "O 96%", "motion": "stretches Gd–O"}, {"frequency_cm-1": 354, "symmetry": "B1u", "relative_intensity": null, "raman_active": false, "kinetic_energy": "O 92%", "motion": "bends PtO₄ groups"}, {"frequency_cm-1": 355, "symmetry": "A2u (∥ c)", "relative_intensity": 37, "raman_active": false, "kinetic_energy": "O 87%", "motion": "bends PtO₄ groups"}, {"frequency_cm-1": 360, "symmetry": "A1u", "relative_intensity": null, "raman_active": false, "kinetic_energy": "O 100%"}, {"frequency_cm-1": 367, "symmetry": "A1g", "relative_intensity": null, "raman_active": true, "kinetic_energy": "O 100%", "motion": "bends PtO₄ groups"}, {"frequency_cm-1": 380, "symmetry": "B2g", "relative_intensity": null, "raman_active": true, "kinetic_energy": "O 99%", "motion": "bends PtO₄ groups"}, {"frequency_cm-1": 422, "symmetry": "Eu (⊥ c)", "relative_intensity": 1, "raman_active": false, "kinetic_energy": "O 99%", "motion": "stretches Gd–O"}, {"frequency_cm-1": 578, "symmetry": "B1u", "relative_intensity": null, "raman_active": false, "kinetic_energy": "O 91%", "motion": "stretches Pt–O antisymmetrically"}, {"frequency_cm-1": 590, "symmetry": "A2u (∥ c)", "relative_intensity": 100, "raman_active": false, "kinetic_energy": "O 93%", "motion": "stretches Pt–O antisymmetrically"}, {"frequency_cm-1": 651, "symmetry": "Eu (⊥ c)", "relative_intensity": 67, "raman_active": false, "kinetic_energy": "O 95%", "motion": "stretches Pt–O antisymmetrically"}, {"frequency_cm-1": 657, "symmetry": "Eg", "relative_intensity": null, "raman_active": true, "kinetic_energy": "O 100%", "motion": "stretches Pt–O antisymmetrically"}, {"frequency_cm-1": 714, "symmetry": "A1g", "relative_intensity": null, "raman_active": true, "kinetic_energy": "O 100%", "motion": "stretches Pt–O symmetrically"}, {"frequency_cm-1": 725, "symmetry": "B2g", "relative_intensity": null, "raman_active": true, "kinetic_energy": "O 99%", "motion": "stretches Pt–O symmetrically"}]}, "ground_state": {"method": "r²SCAN", "program": "dft", "energy_above_hull_meV_per_atom": 0, "magnetic_order": "antiferromagnetic"}, "notes_on_the_results": {"notes": ["The second strongest line, at 215 cm⁻¹, is 96% as strong as the strongest, so a small error could make them change places.", "The Born charges, as means over directions and each element's atoms, are 2.91 for Ba, 4.32 for Gd, 0.85 for Pt and −2.48 for O. A line's dipole needn't follow from the mean Born charges, since their principal values run from −1.30 to 2.52 for Pt and from −3.63 to −1.72 for O."]}, "run_times": {"this_property": ["r²SCAN finite-difference Γ-point phonons with their ground state (18 atoms, 36 k-points, spin-polarised): 3.9 min on 16 vCPUs (AMD EPYC).", "r²SCAN single point with Berry-phase polarisation, 4 runs (18 atoms, 4×4×4 k-mesh, spin-polarised): 28 to 73 s each on 4 vCPUs, summing to 3.1 min.", "r²SCAN single point with Berry-phase polarisation, 10 runs (18 atoms, 4×4×4 k-mesh, spin-polarised): 16 to 22 s each on 16 vCPUs (AMD EPYC), summing to 3.3 min.", "HSE06 single point (18 atoms, 3×3×3 k-mesh, spin-polarised): 40 s on 16 vCPUs (AMD EPYC).", "HSE06 DFPT permittivity and Born charges with their ground state (18 atoms, 3×3×3 k-mesh, further k-points of its own for the field's response, spin-polarised): 5.8 min on 32 vCPUs (AMD EPYC).", "Together these used 5.4 vCPU-hours."]}}